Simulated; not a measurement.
{"formula": "Mg5Ni4Ag", "space_group": "P4/mmm", "property": "plasma frequency and Fermi velocity", "method": {"name": "r²SCAN", "program": "The DFT code and BoltzTraP2 26.3.1", "known_error": "In our tests on 28 metals, its plasma frequencies missed the measured ones by 13% in the median and were mostly too high, most of all in the magnets Fe and FeSn, at 1.7 and 2.6 times the measured."}, "notes": ["BoltzTraP2 interpolated the bands from 3472 irreducible k-points. The sums over the Fermi surface are at 300 K, without spin–orbit coupling. The plasma frequency is Drude's, unscreened. All electrons are taken to have one mean free path λ, which isn't calculated. Correlations that make electrons heavier are left out.", "These are the figures of the magnetic order that is given, and can change much with that order."], "caution": "The crystal's structure or ground state is in some doubt; see the notes after the results.", "values": {"plasma_frequency_eV": 5.0, "rms_fermi_velocity_1e5_m_per_s": 6.49, "resistivity_times_mean_free_path_1e-16_ohm_m2": 13.7, "lowest_plasma_frequency_eV": 4.38, "highest_plasma_frequency_eV": 5.28, "resistivity_times_mean_free_path_along_best_axis_1e-16_ohm_m2": 11.9, "resistivity_times_mean_free_path_along_worst_axis_1e-16_ohm_m2": 19.6}, "structure": {"cell": {"a": 3.015, "c": 16.045}, "sites": [["Mg", "1a", 0, 0, 0], ["Mg", "2g", 0, 0, 0.1884], ["Mg", "2g", 0, 0, 0.3784], ["Ni", "2h", 0.5, 0.5, 0.0936], ["Ni", "2h", 0.5, 0.5, 0.2818], ["Ag", "1d", 0.5, 0.5, 0.5]], "relaxed_in": "r²SCAN", "starting_structure": "a calculated one from the Alexandria database"}, "ground_state": {"method": "r²SCAN", "program": "dft", "energy_above_hull_meV_per_atom": 52, "magnetic_order": "antiferromagnetic", "kind_of_order_is_decided_in_this_method": false}, "notes_on_the_results": {"notes": ["The plasma frequency is 5.28 eV in the ab plane and 4.38 along c, with a root mean square of 5.00. On their own k-mesh, these sums have 0.33 states per eV and atom at the Fermi level.", "The resistivity times λ is 11.9 × 10⁻¹⁶ Ω m² in the ab plane and 19.6 along c, with a harmonic mean of 13.7.", "The remaining notes are on the crystal's structure and ground state.", "The magnetic order is undecided, since the lowest states are too close to rank with confidence. DFT often gives a metal weak moments that the real one lacks, so this one's may not be real."]}, "run_times": {"this_property": ["r²SCAN single point with band energies, 25 runs (20 atoms, 288 k-points, spin-polarised): from 50 s (bands at 42 k-points) to 2.0 min (bands at 320 k-points) on 16 vCPUs (AMD EPYC), summing to 32 min.", "BoltzTraP2, band interpolation and Boltzmann transport, 5 runs (20 atoms, 50 bands): from 11 s (42 irreducible k-points) to 50 s (1,248 irreducible k-points) on 4 vCPUs (AMD EPYC), summing to 2.3 min.", "BoltzTraP2, band interpolation and Boltzmann transport (20 atoms, 50 bands, 3,472 irreducible k-points): 2.2 min on 32 vCPUs (Intel Xeon).", "Together these used 9.9 vCPU-hours."]}}